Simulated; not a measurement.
{"formula": "Sr2Au4GaSi3", "space_group": "P-4m2", "property": "plasma frequency and Fermi velocity", "method": {"name": "r²SCAN", "program": "The DFT code and BoltzTraP2 26.3.1", "known_error": "In our tests on 28 metals, its plasma frequencies missed the measured ones by 13% in the median and were mostly too high, most of all in the magnets Fe and FeSn, at 1.7 and 2.6 times the measured."}, "notes": ["BoltzTraP2 interpolated the bands from 252 irreducible k-points. The sums over the Fermi surface are at 300 K, without spin–orbit coupling. The plasma frequency is Drude's, unscreened. All electrons are taken to have one mean free path λ, which isn't calculated. Correlations that make electrons heavier are left out."], "structure": {"cell": {"a": 4.402, "c": 10.432}, "sites": [["Sr", "2g", 0, 0.5, 0.2477], ["Au", "1a", 0, 0, 0], ["Au", "1b", 0.5, 0.5, 0], ["Au", "2g", 0, 0.5, 0.6322], ["Ga", "1c", 0.5, 0.5, 0.5], ["Si", "1d", 0, 0, 0.5], ["Si", "2g", 0, 0.5, 0.8707]], "relaxed_in": "r²SCAN", "starting_structure": "a calculated one from the Alexandria database"}, "values": {"plasma_frequency_eV": 5.45, "rms_fermi_velocity_1e5_m_per_s": 8.02, "resistivity_times_mean_free_path_1e-16_ohm_m2": 13.5, "lowest_plasma_frequency_eV": 4.83, "highest_plasma_frequency_eV": 5.73, "resistivity_times_mean_free_path_along_best_axis_1e-16_ohm_m2": 12.1, "resistivity_times_mean_free_path_along_worst_axis_1e-16_ohm_m2": 17.8}, "ground_state": {"method": "r²SCAN", "program": "dft", "energy_above_hull_meV_per_atom": 13, "magnetic_order": "none"}, "notes_on_the_results": {"notes": ["The plasma frequency is 5.73 eV in the ab plane and 4.83 along c, with a root mean square of 5.45. On their own k-mesh, these sums have 0.36 states per eV and atom at the Fermi level.", "The resistivity times λ is 12.1 × 10⁻¹⁶ Ω m² in the ab plane and 17.8 along c, with a harmonic mean of 13.5."]}, "run_times": {"this_property": ["r²SCAN single point with band energies (10 atoms, 256 k-points, bands at 50 k-points): 26 s on 4 vCPUs (AMD EPYC).", "r²SCAN single point with band energies, 4 runs (10 atoms, 256 k-points): from 13 s (bands at 115 k-points) to 27 s (bands at 320 k-points) on 16 vCPUs (AMD EPYC), summing to 76 s.", "BoltzTraP2, band interpolation and Boltzmann transport, 3 runs (10 atoms, 6 bands): from 7 s (50 irreducible k-points) to 8 s (252 irreducible k-points) on 4 vCPUs (AMD EPYC), summing to 23 s.", "Together these used 24 vCPU-minutes."]}}